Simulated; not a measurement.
{"formula": "Lu2Ru2O7", "space_group": "Fd-3m", "property": "effective masses", "method": {"name": "r²SCAN without spin–orbit coupling or phonons, as the bare bands' conductivity masses, averaged over each edge's carriers at 300 K", "program": "The DFT code and BoltzTraP2 26.3.1", "known_error": "We have no test on magnets, whose masses depend strongly on the functional."}, "notes": ["The distance to the next band is the least at one k-point, among the states within 0.1 eV of the edge.", "The masses are averaged over magnetic domains.", "r²SCAN puts lutetium's filled 4f level too high, so it may form the valence top here or mix into it, where a real crystal's doesn't.", "The moments are held in their order, which a real crystal may have lost at 300 K. Another order, even of nearly the same energy, can halve or double a heavy mass.", "The remaining notes are on the crystal's structure and ground state.", "r²SCAN can choose the wrong magnetic order, or give one to a crystal that really has none."], "caution": "Some of these results are doubtful; see the notes after them.", "structure": {"origin_choice": 2, "cell": {"a": 10.051}, "sites": [["Lu", "16c", 0, 0, 0], ["Ru", "16d", 0.5, 0.5, 0.5], ["O", "8a", 0.125, 0.125, 0.125], ["O", "48f", 0.4111, 0.125, 0.125]], "relaxed_in": "r²SCAN", "starting_structure": "a calculated one from the Materials Project"}, "values": {"electron_mass_mₑ": 1.3, "electron_density_of_states_mass_mₑ": 1.2, "effective_density_of_conduction_states_at_300_K_per_cm3": 3.2e+19, "distance_to_the_next_conduction_band_of_its_spin_eV": 0.29, "hole_mass_mₑ": 2.0, "hole_density_of_states_mass_mₑ": 1.8, "effective_density_of_valence_states_at_300_K_per_cm3": 6.2e+19, "distance_to_the_next_valence_band_of_its_spin_eV": 0.02}, "ground_state": {"method": "r²SCAN", "program": "dft", "energy_above_hull_meV_per_atom": 0, "magnetic_order": "antiferromagnetic", "kind_of_order_is_decided_in_this_method": false}, "notes_on_the_results": {"notes": ["The gap of these bands, 0.12 eV, is well under HSE06's, 1.56, but HSE06 can overstate the gaps of such compounds, so either may be the nearer.", "The real crystal may be a metal, without these band edges.", "The magnetic cell is twice as large as the crystal's primitive cell. That folds the bands, so the next band can be the same one, brought from another wavevector.", "The remaining notes are on the crystal's structure and ground state.", "The magnetic order is undecided, since the states that were compared may fill their orbitals differently.", "In its magnetic order, a distortion shifts atoms by up to 0.02 Å, which is averaged out in the structure that is given.", "Without a U, the gap in r²SCAN of a compound with moments on an open d shell can be several times too narrow.", "The ground state leaves out spin–orbit coupling, which is strong on Ru, and can change or remove the moments, and with them the order and any gap."]}, "run_times": {"this_property": ["r²SCAN single point with band energies, 7 runs (44 atoms, 72 k-points, spin-polarised): from 1.9 min (bands at 18 k-points) to 15 min (bands at 160 k-points) on 16 vCPUs (AMD EPYC), summing to 85 min.", "BoltzTraP2, band interpolation and Boltzmann transport (44 atoms, 12 bands, 168 irreducible k-points): 6 s on 4 vCPUs (AMD EPYC).", "Together these used 23 vCPU-hours."]}}